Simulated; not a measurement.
{"material": "amorphous La₀.₈Hf₀.₂O₁.₃₇N₀.₁₅ on 4H-SiC", "family": "amorphous insulators on GaN and silicon carbide", "design": {"channel": "4H-SiC", "host": "La", "guest": "Hf", "share": 0.2, "nitrogen": 0.1}, "what": "one periodic stack of amorphous La₀.₈Hf₀.₂O₁.₃₇N₀.₁₅ and 4H-SiC(0001), with two interfaces", "formula": "Hf7La28C120H24N6O59Si120", "method": "Quenched from the melt with the learned potential PET-MAD, and partly relaxed in r²SCAN with the channel's inner planes held. The barriers use this stack's line-up, HSE06 edges for the channel, and dielectric-dependent PBE0 edges for the vibrating glass. The channel is two mirrored halves, whose backs are capped with hydrogen and face each other across a gap.", "check_against_measurements": {"summary": "Barriers for holes were compared with 18 photoemission values from three groups, mostly of simple oxides on GaN. A change of insulator within one group's values was 0.63 eV off, against 1.03 eV for predicting no change, but among the metal oxides alone it was hardly better than predicting no change. Barriers for electrons failed the same check (1.6 eV off, no better than no change), and oxynitrides, the interface's own dipole and the other properties are unchecked.", "properties": {"barrier for holes": {"bar": "missed, with an error in a change of 0.63 eV, where 0.5 was allowed and predicting no change gives 1.03", "least_change_taken_as_resolved": "0.65 eV"}}, "failed": {"barrier for electrons": "an error in a change of 1.63 eV, against a bar of 0.50 and 1.60 for predicting no change"}}, "known_limit": "Against 12 measured cases on GaN and SiC, ten of this method's conduction edges were within about 0.8 eV, as often high as low. MgO's was about 3 eV too low, and that of an oxide of Al and Ti 1.5 eV too high. So a change in the barrier for electrons between insulators was no better than predicting none.", "caveats": ["By our own rule, a cell is partly crystallised if its cations' strongest Bragg peak is over half a perfect crystal's. Glassy ones have 0.15 to 0.4 of it, and some lie between.", "The hybrid's gaps of these glasses can miss those of real films by about 2 eV either way. Silica's is 9.9 eV against a measured 8.9 (Afanas'ev and Stesmans, 2000), and MgO's barriers on GaN are 2.3 eV for holes and 0.1 for electrons, against a measured 1.2 and 2.8 (Supardan and colleagues, 2019)."], "caution": "Some of these results are doubtful; see the notes after them.", "quench_ps": 13.8, "partly_crystallised": false, "strongest_bragg_peak_of_the_cations": 0.284, "barriers_ev": {"electrons": -0.596, "holes": 1.537}, "r2scan_gap_at_one_k_point_ev": 1.916, "largest_force_left_ev_angstrom": 0.086, "structure_from_learned_potential": {"lattice_angstrom": [[9.228, 5.328, 0.0], [-9.228, 5.328, 0.0], [0.0, 0.0, 45.866]], "sites_fractional": [["Si", 0.0028, 0.5028, 0.5965], ["Si", 0.1692, 0.8371, 0.5977], ["Si", 0.9981, 0.9964, 0.5984], ["Si", 0.1633, 0.3313, 0.5973], ["Si", 0.3333, 0.6662, 0.5994], ["Si", 0.3315, 0.1673, 0.5963], ["Si", 0.5008, 0.4969, 0.6007], ["Si", 0.6657, 0.8302, 0.5978], ["Si", 0.5013, 0.0084, 0.5968], ["Si", 0.6801, 0.3365, 0.5973], ["Si", 0.836, 0.665, 0.5979], ["Si", 0.8311, 0.1591, 0.5963], ["C", 0.1702, 0.6696, 0.5844], ["C", 0.3329, 0.0018, 0.5831], ["C", 0.1635, 0.165, 0.5837], ["C", 0.3349, 0.4998, 0.5853], ["C", 0.4995, 0.835, 0.5852], ["C", 0.5045, 0.3334, 0.5853], ["C", 0.6658, 0.6633, 0.585], ["C", 0.8327, 0.9946, 0.5837], ["C", 0.6695, 0.1666, 0.5826], ["C", 0.8386, 0.5037, 0.5826], ["C", 0.0011, 0.833, 0.584], ["C", 0.9974, 0.3319, 0.5836], ["Si", 0.1675, 0.6674, 0.5429], ["Si", 0.3331, 0.0002, 0.5423], ["Si", 0.1657, 0.1661, 0.5426], ["Si", 0.3341, 0.5003, 0.5434], ["Si", 0.4997, 0.8334, 0.5432], ["Si", 0.501, 0.3339, 0.5433], ["Si", 0.666, 0.6655, 0.5433], ["Si", 0.8332, 0.9987, 0.5425], ["Si", 0.6671, 0.1667, 0.5421], ["Si", 0.8343, 0.5008, 0.5422], ["Si", 0.0001, 0.8333, 0.5428], ["Si", 0.9993, 0.3331, 0.5425], ["C", 0.1667, 0.5, 0.529], ["C", 0.3333, 0.8333, 0.529], ["C", 0.1667, 1.0, 0.529], ["C", 0.3333, 0.3333, 0.529], ["C", 0.5, 0.6667, 0.529], ["C", 0.5, 0.1667, 0.529], ["C", 0.6667, 0.5, 0.529], ["C", 0.8333, 0.8333, 0.529], ["C", 0.6667, 1.0, 0.529], ["C", 0.8333, 0.3333, 0.529], ["C", 0.0, 0.6667, 0.529], ["C", 0.0, 0.1667, 0.529], ["Si", 0.1667, 0.5, 0.4877], ["Si", 0.3333, 0.8333, 0.4877], ["Si", 0.1667, 1.0, 0.4877], ["Si", 0.3333, 0.3333, 0.4877], ["Si", 0.5, 0.6667, 0.4877], ["Si", 0.5, 0.1667, 0.4877], ["Si", 0.6667, 0.5, 0.4877], ["Si", 0.8333, 0.8333, 0.4877], ["Si", 0.6667, 1.0, 0.4877], ["Si", 0.8333, 0.3333, 0.4877], ["Si", 0.0, 0.6667, 0.4877], ["Si", 0.0, 0.1667, 0.4877], ["C", 0.1667, 0.6667, 0.4739], ["C", 0.3333, 0.0, 0.4739], ["C", 0.1667, 0.1667, 0.4739], ["C", 0.3333, 0.5, 0.4739], ["C", 0.5, 0.8333, 0.4739], ["C", 0.5, 0.3333, 0.4739], ["C", 0.6667, 0.6667, 0.4739], ["C", 0.8333, 0.0, 0.4739], ["C", 0.6667, 0.1667, 0.4739], ["C", 0.8333, 0.5, 0.4739], ["C", 0.0, 0.8333, 0.4739], ["C", 0.0, 0.3333, 0.4739], ["Si", 0.1667, 0.6667, 0.4328], ["Si", 0.3333, 0.0, 0.4328], ["Si", 0.1667, 0.1667, 0.4328], ["Si", 0.3333, 0.5, 0.4328], ["Si", 0.5, 0.8333, 0.4328], ["Si", 0.5, 0.3333, 0.4328], ["Si", 0.6667, 0.6667, 0.4328], ["Si", 0.8333, 0.0, 0.4328], ["Si", 0.6667, 0.1667, 0.4328], ["Si", 0.8333, 0.5, 0.4328], ["Si", 0.0, 0.8333, 0.4328], ["Si", 0.0, 0.3333, 0.4328], ["C", 1.0, 0.5, 0.4192], ["C", 0.1667, 0.8333, 0.4192], ["C", 0.0, 0.0, 0.4192], ["C", 0.1667, 0.3333, 0.4192], ["C", 0.3333, 0.6667, 0.4192], ["C", 0.3333, 0.1667, 0.4192], ["C", 0.5, 0.5, 0.4192], ["C", 0.6667, 0.8333, 0.4192], ["C", 0.5, 1.0, 0.4192], ["C", 0.6667, 0.3333, 0.4192], ["C", 0.8333, 0.6667, 0.4192], ["C", 0.8333, 0.1667, 0.4192], ["Si", 1.0, 0.5, 0.3779], ["Si", 0.1667, 0.8333, 0.3779], ["Si", 0.0, 0.0, 0.3779], ["Si", 0.1667, 0.3333, 0.3779], ["Si", 0.3333, 0.6667, 0.3779], ["Si", 0.3333, 0.1667, 0.3779], ["Si", 0.5, 0.5, 0.3779], ["Si", 0.6667, 0.8333, 0.3779], ["Si", 0.5, 1.0, 0.3779], ["Si", 0.6667, 0.3333, 0.3779], ["Si", 0.8333, 0.6667, 0.3779], ["Si", 0.8333, 0.1667, 0.3779], ["C", 0.1667, 0.6667, 0.3642], ["C", 0.3333, 0.0, 0.3642], ["C", 0.1667, 0.1667, 0.3642], ["C", 0.3333, 0.5, 0.3642], ["C", 0.5, 0.8333, 0.3642], ["C", 0.5, 0.3333, 0.3642], ["C", 0.6667, 0.6667, 0.3642], ["C", 0.8333, 0.0, 0.3642], ["C", 0.6667, 0.1667, 0.3642], ["C", 0.8333, 0.5, 0.3642], ["C", 0.0, 0.8333, 0.3642], ["C", 0.0, 0.3333, 0.3642], ["H", 0.1667, 0.6667, 0.3408], ["H", 0.3333, 0.0, 0.3408], ["H", 0.1667, 0.1667, 0.3408], ["H", 0.3333, 0.5, 0.3408], ["H", 0.5, 0.8333, 0.3408], ["H", 0.5, 0.3333, 0.3408], ["H", 0.6667, 0.6667, 0.3408], ["H", 0.8333, 0.0, 0.3408], ["H", 0.6667, 0.1667, 0.3408], ["H", 0.8333, 0.5, 0.3408], ["H", 0.0, 0.8333, 0.3408], ["H", 0.0, 0.3333, 0.3408], ["Si", 0.9972, 0.5024, 0.9977], ["Si", 0.1625, 0.8374, 0.0013], ["Si", 0.0033, 0.0031, 0.0009], ["Si", 0.168, 0.33, 0.9994], ["Si", 0.3277, 0.6611, 0.9998], ["Si", 0.3362, 0.1664, 0.0014], ["Si", 0.5053, 0.4961, 0.0008], ["Si", 0.6518, 0.8223, 0.0009], ["Si", 0.4889, 0.9901, 0.0005], ["Si", 0.6663, 0.3308, 0.999], ["Si", 0.8332, 0.6766, 0.001], ["Si", 0.8267, 0.1592, 0.9955], ["C", 0.1631, 0.6662, 0.0129], ["C", 0.3304, 0.999, 0.0151], ["C", 0.1682, 0.1676, 0.0145], ["C", 0.3344, 0.4972, 0.0129], ["C", 0.4914, 0.8274, 0.0148], ["C", 0.5024, 0.331, 0.0145], ["C", 0.664, 0.6647, 0.0151], ["C", 0.8282, 0.9948, 0.0117], ["C", 0.663, 0.1613, 0.012], ["C", 0.832, 0.5028, 0.0122], ["C", 0.9987, 0.8367, 0.0152], ["C", 0.9972, 0.3316, 0.0107], ["Si", 0.1659, 0.6662, 0.0545], ["Si", 0.3331, 0.9999, 0.0555], ["Si", 0.1669, 0.167, 0.0553], ["Si", 0.3335, 0.4995, 0.0546], ["Si", 0.4983, 0.8322, 0.0553], ["Si", 0.5008, 0.3329, 0.0552], ["Si", 0.6663, 0.6664, 0.0555], ["Si", 0.8323, 0.9995, 0.054], ["Si", 0.6664, 0.1657, 0.054], ["Si", 0.8333, 0.5004, 0.0542], ["Si", 0.9997, 0.834, 0.0556], ["Si", 0.999, 0.3328, 0.0535], ["C", 0.1667, 0.5, 0.0685], ["C", 0.3333, 0.8333, 0.0685], ["C", 0.1667, 1.0, 0.0685], ["C", 0.3333, 0.3333, 0.0685], ["C", 0.5, 0.6667, 0.0685], ["C", 0.5, 0.1667, 0.0685], ["C", 0.6667, 0.5, 0.0685], ["C", 0.8333, 0.8333, 0.0685], ["C", 0.6667, 1.0, 0.0685], ["C", 0.8333, 0.3333, 0.0685], ["C", 0.0, 0.6667, 0.0685], ["C", 0.0, 0.1667, 0.0685], ["Si", 0.1667, 0.5, 0.1098], ["Si", 0.3333, 0.8333, 0.1098], ["Si", 0.1667, 1.0, 0.1098], ["Si", 0.3333, 0.3333, 0.1098], ["Si", 0.5, 0.6667, 0.1098], ["Si", 0.5, 0.1667, 0.1098], ["Si", 0.6667, 0.5, 0.1098], ["Si", 0.8333, 0.8333, 0.1098], ["Si", 0.6667, 1.0, 0.1098], ["Si", 0.8333, 0.3333, 0.1098], ["Si", 0.0, 0.6667, 0.1098], ["Si", 0.0, 0.1667, 0.1098], ["C", 0.1667, 0.6667, 0.1235], ["C", 0.3333, 0.0, 0.1235], ["C", 0.1667, 0.1667, 0.1235], ["C", 0.3333, 0.5, 0.1235], ["C", 0.5, 0.8333, 0.1235], ["C", 0.5, 0.3333, 0.1235], ["C", 0.6667, 0.6667, 0.1235], ["C", 0.8333, 0.0, 0.1235], ["C", 0.6667, 0.1667, 0.1235], ["C", 0.8333, 0.5, 0.1235], ["C", 0.0, 0.8333, 0.1235], ["C", 0.0, 0.3333, 0.1235], ["Si", 0.1667, 0.6667, 0.1647], ["Si", 0.3333, 0.0, 0.1647], ["Si", 0.1667, 0.1667, 0.1647], ["Si", 0.3333, 0.5, 0.1647], ["Si", 0.5, 0.8333, 0.1647], ["Si", 0.5, 0.3333, 0.1647], ["Si", 0.6667, 0.6667, 0.1647], ["Si", 0.8333, 0.0, 0.1647], ["Si", 0.6667, 0.1667, 0.1647], ["Si", 0.8333, 0.5, 0.1647], ["Si", 0.0, 0.8333, 0.1647], ["Si", 0.0, 0.3333, 0.1647], ["C", 1.0, 0.5, 0.1783], ["C", 0.1667, 0.8333, 0.1783], ["C", 0.0, 0.0, 0.1783], ["C", 0.1667, 0.3333, 0.1783], ["C", 0.3333, 0.6667, 0.1783], ["C", 0.3333, 0.1667, 0.1783], ["C", 0.5, 0.5, 0.1783], ["C", 0.6667, 0.8333, 0.1783], ["C", 0.5, 1.0, 0.1783], ["C", 0.6667, 0.3333, 0.1783], ["C", 0.8333, 0.6667, 0.1783], ["C", 0.8333, 0.1667, 0.1783], ["Si", 1.0, 0.5, 0.2196], ["Si", 0.1667, 0.8333, 0.2196], ["Si", 0.0, 0.0, 0.2196], ["Si", 0.1667, 0.3333, 0.2196], ["Si", 0.3333, 0.6667, 0.2196], ["Si", 0.3333, 0.1667, 0.2196], ["Si", 0.5, 0.5, 0.2196], ["Si", 0.6667, 0.8333, 0.2196], ["Si", 0.5, 1.0, 0.2196], ["Si", 0.6667, 0.3333, 0.2196], ["Si", 0.8333, 0.6667, 0.2196], ["Si", 0.8333, 0.1667, 0.2196], ["C", 0.1667, 0.6667, 0.2333], ["C", 0.3333, 0.0, 0.2333], ["C", 0.1667, 0.1667, 0.2333], ["C", 0.3333, 0.5, 0.2333], ["C", 0.5, 0.8333, 0.2333], ["C", 0.5, 0.3333, 0.2333], ["C", 0.6667, 0.6667, 0.2333], ["C", 0.8333, 0.0, 0.2333], ["C", 0.6667, 0.1667, 0.2333], ["C", 0.8333, 0.5, 0.2333], ["C", 0.0, 0.8333, 0.2333], ["C", 0.0, 0.3333, 0.2333], ["H", 0.1667, 0.6667, 0.2567], ["H", 0.3333, 0.0, 0.2567], ["H", 0.1667, 0.1667, 0.2567], ["H", 0.3333, 0.5, 0.2567], ["H", 0.5, 0.8333, 0.2567], ["H", 0.5, 0.3333, 0.2567], ["H", 0.6667, 0.6667, 0.2567], ["H", 0.8333, 0.0, 0.2567], ["H", 0.6667, 0.1667, 0.2567], ["H", 0.8333, 0.5, 0.2567], ["H", 0.0, 0.8333, 0.2567], ["H", 0.0, 0.3333, 0.2567], ["O", 0.9958, 0.985, 0.6345], ["N", 0.2929, 0.3233, 0.9091], ["O", 0.6628, 0.8258, 0.6339], ["La", 0.5244, 0.9903, 0.8576], ["La", 0.009, 0.3355, 0.9329], ["O", 0.0092, 0.7953, 0.7894], ["O", 0.6981, 0.9321, 0.8356], ["O", 0.6625, 0.2289, 0.8329], ["O", 0.9959, 0.5108, 0.9611], ["N", 0.9957, 0.304, 0.7534], ["N", 0.9857, 0.4883, 0.8221], ["O", 0.6664, 0.6781, 0.9075], ["O", 0.5994, 0.3218, 0.8979], ["La", 0.9195, 0.1031, 0.8637], ["O", 0.323, 0.2124, 0.7821], ["N", 0.82, 0.1475, 0.9575], ["O", 0.6991, 0.9425, 0.7009], ["O", 0.2823, 0.9406, 0.7494], ["La", 0.8079, 0.2313, 0.7907], ["La", 0.5226, 0.8843, 0.6631], ["O", 0.2624, 0.4657, 0.7925], ["La", 0.5316, 0.2665, 0.6623], ["La", 0.7834, 0.7597, 0.6687], ["O", 0.8281, 0.1419, 0.6322], ["O", 0.1647, 0.1673, 0.6886], ["La", 0.7713, 0.5388, 0.9326], ["O", 0.9894, 0.6558, 0.9002], ["O", 0.0465, 0.3889, 0.6856], ["La", 0.8355, 0.3981, 0.8664], ["La", 0.6448, 0.6764, 0.8556], ["La", 0.2391, 0.7728, 0.9338], ["Hf", 0.1507, 0.269, 0.7746], ["La", 0.2025, 0.4796, 0.8386], ["La", 0.9494, 0.1555, 0.7121], ["O", 0.4305, 0.9183, 0.8072], ["O", 0.7338, 0.2407, 0.6882], ["O", 0.7551, 0.5437, 0.8401], ["O", 0.4314, 0.6936, 0.84], ["O", 0.6937, 0.9658, 0.7765], ["O", 0.7655, 0.6874, 0.7228], ["O", 0.4332, 0.8869, 0.9022], ["La", 0.0136, 0.8093, 0.735], ["O", 0.6162, 0.7932, 0.966], ["O", 0.344, 0.1699, 0.966], ["La", 0.533, 0.9522, 0.7369], ["O", 0.5027, 0.0324, 0.6321], ["O", 0.0152, 0.0296, 0.9046], ["La", 0.0909, 0.8848, 0.8782], ["O", 0.0298, 0.3547, 0.8784], ["Hf", 0.2005, 0.1465, 0.9362], ["La", 0.5339, 0.3352, 0.8129], ["O", 0.1514, 0.3267, 0.6325], ["O", 0.6468, 0.6905, 0.7988], ["N", 0.7325, 0.4633, 0.7772], ["La", 0.1985, 0.5532, 0.7411], ["O", 0.547, 0.376, 0.7125], ["O", 0.1531, 0.8516, 0.9663], ["O", 0.2916, 0.3859, 0.7365], ["O", 0.4457, 0.7182, 0.7602], ["La", 0.2565, 0.9728, 0.7976], ["O", 0.0162, 0.1829, 0.8122], ["O", 0.2874, 0.058, 0.9092], ["O", 0.024, 0.8397, 0.6845], ["O", 0.341, 0.0382, 0.686], ["O", 0.5278, 0.4928, 0.9654], ["O", 0.4582, 0.9612, 0.9655], ["La", 0.7726, 0.4013, 0.7279], ["O", 0.0245, 0.6088, 0.7215], ["O", 0.9287, 0.885, 0.8471], ["O", 0.0138, 0.5074, 0.6327], ["Hf", 0.8709, 0.3148, 0.6542], ["O", 0.8412, 0.6626, 0.6333], ["La", 0.8749, 0.9261, 0.7966], ["Hf", 0.8858, 0.5906, 0.8056], ["O", 0.0496, 0.0581, 0.7523], ["O", 0.672, 0.3315, 0.9632], ["Hf", 0.5236, 0.794, 0.8008], ["La", 0.5629, 0.5656, 0.7496], ["La", 0.4329, 0.5607, 0.9322], ["O", 0.3181, 0.1638, 0.6322], ["O", 0.1764, 0.8516, 0.6337], ["La", 0.3277, 0.1733, 0.7278], ["O", 0.3306, 0.091, 0.8496], ["O", 0.0221, 0.0201, 0.965], ["O", 0.8361, 0.7099, 0.9658], ["O", 0.448, 0.4147, 0.8517], ["Hf", 0.4006, 0.2576, 0.8821], ["La", 0.8085, 0.9115, 0.938], ["La", 0.2881, 0.4444, 0.6688], ["O", 0.7439, 0.1284, 0.8892], ["Hf", 0.1678, 0.018, 0.6608], ["O", 0.6387, 0.1792, 0.7526], ["La", 0.128, 0.6741, 0.6702], ["La", 0.5904, 0.123, 0.9313], ["N", 0.7198, 0.3442, 0.6332], ["O", 0.3131, 0.6442, 0.9638], ["O", 0.1783, 0.322, 0.9631], ["O", 0.4957, 0.4867, 0.637], ["O", 0.3288, 0.6851, 0.6961], ["O", 0.3305, 0.6672, 0.6357]]}, "structure_after_r2scan": {"lattice_angstrom": [[9.228, 5.328, 0.0], [-9.228, 5.328, 0.0], [0.0, 0.0, 45.866]], "sites_fractional": [["Si", 0.0033, 0.5041, 0.5962], ["Si", 0.1693, 0.8375, 0.5974], ["Si", 0.9993, 0.9973, 0.5981], ["Si", 0.1627, 0.3315, 0.5973], ["Si", 0.3335, 0.6667, 0.5992], ["Si", 0.3321, 0.1681, 0.596], ["Si", 0.5008, 0.4973, 0.6004], ["Si", 0.6666, 0.831, 0.5975], ["Si", 0.5013, 0.009, 0.5965], ["Si", 0.6812, 0.3366, 0.5969], ["Si", 0.8357, 0.6656, 0.5978], ["Si", 0.8311, 0.1593, 0.596], ["C", 0.1705, 0.6702, 0.5843], ["C", 0.333, 0.0023, 0.583], ["C", 0.1644, 0.1661, 0.5837], ["C", 0.3344, 0.4997, 0.5854], ["C", 0.5001, 0.8356, 0.5853], ["C", 0.5051, 0.3339, 0.5853], ["C", 0.6658, 0.6638, 0.585], ["C", 0.8336, 0.9954, 0.5836], ["C", 0.6695, 0.1663, 0.5823], ["C", 0.8389, 0.5047, 0.5826], ["C", 0.0012, 0.8332, 0.584], ["C", 0.9975, 0.3325, 0.5836], ["Si", 0.1674, 0.6675, 0.5428], ["Si", 0.333, 0.0002, 0.5423], ["Si", 0.1657, 0.1661, 0.5426], ["Si", 0.334, 0.5002, 0.5434], ["Si", 0.4998, 0.8335, 0.5432], ["Si", 0.5013, 0.3338, 0.5432], ["Si", 0.6661, 0.6656, 0.5433], ["Si", 0.8334, 0.9988, 0.5425], ["Si", 0.6671, 0.1666, 0.542], ["Si", 0.8343, 0.501, 0.5422], ["Si", 0.0001, 0.8332, 0.5428], ["Si", 0.9992, 0.3331, 0.5425], ["C", 0.1667, 0.5, 0.529], ["C", 0.3333, 0.8333, 0.529], ["C", 0.1667, 1.0, 0.529], ["C", 0.3333, 0.3333, 0.529], ["C", 0.5, 0.6667, 0.529], ["C", 0.5, 0.1667, 0.529], ["C", 0.6667, 0.5, 0.529], ["C", 0.8333, 0.8333, 0.529], ["C", 0.6667, 1.0, 0.529], ["C", 0.8333, 0.3333, 0.529], ["C", 0.0, 0.6667, 0.529], ["C", 0.0, 0.1667, 0.529], ["Si", 0.1667, 0.5, 0.4877], ["Si", 0.3333, 0.8333, 0.4877], ["Si", 0.1667, 1.0, 0.4877], ["Si", 0.3333, 0.3333, 0.4877], ["Si", 0.5, 0.6667, 0.4877], ["Si", 0.5, 0.1667, 0.4877], ["Si", 0.6667, 0.5, 0.4877], ["Si", 0.8333, 0.8333, 0.4877], ["Si", 0.6667, 1.0, 0.4877], ["Si", 0.8333, 0.3333, 0.4877], ["Si", 0.0, 0.6667, 0.4877], ["Si", 0.0, 0.1667, 0.4877], ["C", 0.1667, 0.6667, 0.4739], ["C", 0.3333, 0.0, 0.4739], ["C", 0.1667, 0.1667, 0.4739], ["C", 0.3333, 0.5, 0.4739], ["C", 0.5, 0.8333, 0.4739], ["C", 0.5, 0.3333, 0.4739], ["C", 0.6667, 0.6667, 0.4739], ["C", 0.8333, 0.0, 0.4739], ["C", 0.6667, 0.1667, 0.4739], ["C", 0.8333, 0.5, 0.4739], ["C", 0.0, 0.8333, 0.4739], ["C", 0.0, 0.3333, 0.4739], ["Si", 0.1667, 0.6667, 0.4328], ["Si", 0.3333, 0.0, 0.4328], ["Si", 0.1667, 0.1667, 0.4328], ["Si", 0.3333, 0.5, 0.4328], ["Si", 0.5, 0.8333, 0.4328], ["Si", 0.5, 0.3333, 0.4328], ["Si", 0.6667, 0.6667, 0.4328], ["Si", 0.8333, 0.0, 0.4328], ["Si", 0.6667, 0.1667, 0.4328], ["Si", 0.8333, 0.5, 0.4328], ["Si", 0.0, 0.8333, 0.4328], ["Si", 0.0, 0.3333, 0.4328], ["C", 1.0, 0.5, 0.4192], ["C", 0.1667, 0.8333, 0.4192], ["C", 0.0, 0.0, 0.4192], ["C", 0.1667, 0.3333, 0.4192], ["C", 0.3333, 0.6667, 0.4192], ["C", 0.3333, 0.1667, 0.4192], ["C", 0.5, 0.5, 0.4192], ["C", 0.6667, 0.8333, 0.4192], ["C", 0.5, 1.0, 0.4192], ["C", 0.6667, 0.3333, 0.4192], ["C", 0.8333, 0.6667, 0.4192], ["C", 0.8333, 0.1667, 0.4192], ["Si", 1.0, 0.5, 0.3779], ["Si", 0.1667, 0.8333, 0.3779], ["Si", 0.0, 0.0, 0.3779], ["Si", 0.1667, 0.3333, 0.3779], ["Si", 0.3333, 0.6667, 0.3779], ["Si", 0.3333, 0.1667, 0.3779], ["Si", 0.5, 0.5, 0.3779], ["Si", 0.6667, 0.8333, 0.3779], ["Si", 0.5, 1.0, 0.3779], ["Si", 0.6667, 0.3333, 0.3779], ["Si", 0.8333, 0.6667, 0.3779], ["Si", 0.8333, 0.1667, 0.3779], ["C", 0.1667, 0.6667, 0.3642], ["C", 0.3333, 0.0, 0.3642], ["C", 0.1667, 0.1667, 0.3642], ["C", 0.3333, 0.5, 0.3642], ["C", 0.5, 0.8333, 0.3642], ["C", 0.5, 0.3333, 0.3642], ["C", 0.6667, 0.6667, 0.3642], ["C", 0.8333, 0.0, 0.3642], ["C", 0.6667, 0.1667, 0.3642], ["C", 0.8333, 0.5, 0.3642], ["C", 0.0, 0.8333, 0.3642], ["C", 0.0, 0.3333, 0.3642], ["H", 0.1667, 0.6667, 0.3408], ["H", 0.3333, 0.0, 0.3408], ["H", 0.1667, 0.1667, 0.3408], ["H", 0.3333, 0.5, 0.3408], ["H", 0.5, 0.8333, 0.3408], ["H", 0.5, 0.3333, 0.3408], ["H", 0.6667, 0.6667, 0.3408], ["H", 0.8333, 0.0, 0.3408], ["H", 0.6667, 0.1667, 0.3408], ["H", 0.8333, 0.5, 0.3408], ["H", 0.0, 0.8333, 0.3408], ["H", 0.0, 0.3333, 0.3408], ["Si", 0.9973, 0.5035, 0.9978], ["Si", 0.1631, 0.8378, 0.0013], ["Si", 0.0043, 0.0034, 0.0009], ["Si", 0.169, 0.3309, 0.9996], ["Si", 0.3281, 0.662, 1.0], ["Si", 0.3364, 0.1666, 0.0014], ["Si", 0.5059, 0.4971, 0.001], ["Si", 0.6524, 0.8228, 0.001], ["Si", 0.4895, 0.9911, 0.0006], ["Si", 0.6661, 0.3317, 0.9993], ["Si", 0.8334, 0.6773, 0.0013], ["Si", 0.8274, 0.1603, 0.9956], ["C", 0.1635, 0.6667, 0.0129], ["C", 0.331, 0.9995, 0.0151], ["C", 0.1687, 0.168, 0.0145], ["C", 0.3349, 0.4981, 0.0128], ["C", 0.4922, 0.8284, 0.0147], ["C", 0.5022, 0.3314, 0.0145], ["C", 0.6642, 0.6655, 0.0153], ["C", 0.829, 0.9955, 0.0116], ["C", 0.6634, 0.1622, 0.0119], ["C", 0.8321, 0.5034, 0.0123], ["C", 0.9995, 0.837, 0.0153], ["C", 0.998, 0.3325, 0.0106], ["Si", 0.166, 0.6665, 0.0545], ["Si", 0.333, 1.0, 0.0554], ["Si", 0.1671, 0.1669, 0.0552], ["Si", 0.3338, 0.4996, 0.0546], ["Si", 0.4982, 0.8322, 0.0553], ["Si", 0.5007, 0.3329, 0.0552], ["Si", 0.6662, 0.6663, 0.0556], ["Si", 0.8323, 0.9992, 0.054], ["Si", 0.6662, 0.1657, 0.054], ["Si", 0.8332, 0.5007, 0.0543], ["Si", 0.9999, 0.8341, 0.0556], ["Si", 0.9992, 0.3329, 0.0536], ["C", 0.1667, 0.5, 0.0685], ["C", 0.3333, 0.8333, 0.0685], ["C", 0.1667, 1.0, 0.0685], ["C", 0.3333, 0.3333, 0.0685], ["C", 0.5, 0.6667, 0.0685], ["C", 0.5, 0.1667, 0.0685], ["C", 0.6667, 0.5, 0.0685], ["C", 0.8333, 0.8333, 0.0685], ["C", 0.6667, 1.0, 0.0685], ["C", 0.8333, 0.3333, 0.0685], ["C", 0.0, 0.6667, 0.0685], ["C", 0.0, 0.1667, 0.0685], ["Si", 0.1667, 0.5, 0.1098], ["Si", 0.3333, 0.8333, 0.1098], ["Si", 0.1667, 1.0, 0.1098], ["Si", 0.3333, 0.3333, 0.1098], ["Si", 0.5, 0.6667, 0.1098], ["Si", 0.5, 0.1667, 0.1098], ["Si", 0.6667, 0.5, 0.1098], ["Si", 0.8333, 0.8333, 0.1098], ["Si", 0.6667, 1.0, 0.1098], ["Si", 0.8333, 0.3333, 0.1098], ["Si", 0.0, 0.6667, 0.1098], ["Si", 0.0, 0.1667, 0.1098], ["C", 0.1667, 0.6667, 0.1235], ["C", 0.3333, 0.0, 0.1235], ["C", 0.1667, 0.1667, 0.1235], ["C", 0.3333, 0.5, 0.1235], ["C", 0.5, 0.8333, 0.1235], ["C", 0.5, 0.3333, 0.1235], ["C", 0.6667, 0.6667, 0.1235], ["C", 0.8333, 0.0, 0.1235], ["C", 0.6667, 0.1667, 0.1235], ["C", 0.8333, 0.5, 0.1235], ["C", 0.0, 0.8333, 0.1235], ["C", 0.0, 0.3333, 0.1235], ["Si", 0.1667, 0.6667, 0.1647], ["Si", 0.3333, 0.0, 0.1647], ["Si", 0.1667, 0.1667, 0.1647], ["Si", 0.3333, 0.5, 0.1647], ["Si", 0.5, 0.8333, 0.1647], ["Si", 0.5, 0.3333, 0.1647], ["Si", 0.6667, 0.6667, 0.1647], ["Si", 0.8333, 0.0, 0.1647], ["Si", 0.6667, 0.1667, 0.1647], ["Si", 0.8333, 0.5, 0.1647], ["Si", 0.0, 0.8333, 0.1647], ["Si", 0.0, 0.3333, 0.1647], ["C", 1.0, 0.5, 0.1783], ["C", 0.1667, 0.8333, 0.1783], ["C", 0.0, 0.0, 0.1783], ["C", 0.1667, 0.3333, 0.1783], ["C", 0.3333, 0.6667, 0.1783], ["C", 0.3333, 0.1667, 0.1783], ["C", 0.5, 0.5, 0.1783], ["C", 0.6667, 0.8333, 0.1783], ["C", 0.5, 1.0, 0.1783], ["C", 0.6667, 0.3333, 0.1783], ["C", 0.8333, 0.6667, 0.1783], ["C", 0.8333, 0.1667, 0.1783], ["Si", 1.0, 0.5, 0.2196], ["Si", 0.1667, 0.8333, 0.2196], ["Si", 0.0, 0.0, 0.2196], ["Si", 0.1667, 0.3333, 0.2196], ["Si", 0.3333, 0.6667, 0.2196], ["Si", 0.3333, 0.1667, 0.2196], ["Si", 0.5, 0.5, 0.2196], ["Si", 0.6667, 0.8333, 0.2196], ["Si", 0.5, 1.0, 0.2196], ["Si", 0.6667, 0.3333, 0.2196], ["Si", 0.8333, 0.6667, 0.2196], ["Si", 0.8333, 0.1667, 0.2196], ["C", 0.1667, 0.6667, 0.2333], ["C", 0.3333, 0.0, 0.2333], ["C", 0.1667, 0.1667, 0.2333], ["C", 0.3333, 0.5, 0.2333], ["C", 0.5, 0.8333, 0.2333], ["C", 0.5, 0.3333, 0.2333], ["C", 0.6667, 0.6667, 0.2333], ["C", 0.8333, 0.0, 0.2333], ["C", 0.6667, 0.1667, 0.2333], ["C", 0.8333, 0.5, 0.2333], ["C", 0.0, 0.8333, 0.2333], ["C", 0.0, 0.3333, 0.2333], ["H", 0.1667, 0.6667, 0.2567], ["H", 0.3333, 0.0, 0.2567], ["H", 0.1667, 0.1667, 0.2567], ["H", 0.3333, 0.5, 0.2567], ["H", 0.5, 0.8333, 0.2567], ["H", 0.5, 0.3333, 0.2567], ["H", 0.6667, 0.6667, 0.2567], ["H", 0.8333, 0.0, 0.2567], ["H", 0.6667, 0.1667, 0.2567], ["H", 0.8333, 0.5, 0.2567], ["H", 0.0, 0.8333, 0.2567], ["H", 0.0, 0.3333, 0.2567], ["O", 0.9996, 0.9873, 0.6343], ["N", 0.2989, 0.3276, 0.9092], ["O", 0.6643, 0.8268, 0.6337], ["La", 0.5336, 0.0001, 0.8578], ["La", 0.0116, 0.338, 0.9338], ["O", 0.0186, 0.8028, 0.789], ["O", 0.7087, 0.9466, 0.8349], ["O", 0.6726, 0.2395, 0.8333], ["O", 0.9941, 0.5117, 0.9612], ["N", 0.0031, 0.3125, 0.7539], ["N", 0.9951, 0.4993, 0.8222], ["O", 0.6717, 0.6843, 0.9074], ["O", 0.6052, 0.3248, 0.8977], ["La", 0.9287, 0.114, 0.8641], ["O", 0.3351, 0.2248, 0.7816], ["N", 0.8213, 0.1496, 0.9575], ["O", 0.7044, 0.9501, 0.7001], ["O", 0.2881, 0.9466, 0.7492], ["La", 0.8109, 0.239, 0.7903], ["La", 0.5254, 0.888, 0.6622], ["O", 0.2729, 0.4739, 0.7925], ["La", 0.5357, 0.2715, 0.6611], ["La", 0.7931, 0.7719, 0.668], ["O", 0.8271, 0.1417, 0.632], ["O", 0.1669, 0.1688, 0.6884], ["La", 0.7735, 0.5417, 0.9337], ["O", 0.9914, 0.6584, 0.8998], ["O", 0.0513, 0.3954, 0.6857], ["La", 0.8471, 0.4103, 0.8669], ["La", 0.6513, 0.6851, 0.856], ["La", 0.2457, 0.78, 0.9342], ["Hf", 0.1591, 0.278, 0.7746], ["La", 0.2128, 0.4901, 0.8383], ["La", 0.9502, 0.1623, 0.7124], ["O", 0.44, 0.9291, 0.807], ["O", 0.7426, 0.2493, 0.688], ["O", 0.7637, 0.5544, 0.84], ["O", 0.4425, 0.7067, 0.84], ["O", 0.7027, 0.9751, 0.7759], ["O", 0.7693, 0.6905, 0.7226], ["O", 0.4383, 0.8926, 0.9018], ["La", 0.0206, 0.817, 0.7349], ["O", 0.6174, 0.795, 0.966], ["O", 0.3458, 0.1707, 0.966], ["La", 0.5356, 0.9578, 0.7362], ["O", 0.5027, 0.0348, 0.6318], ["O", 0.0163, 0.0348, 0.9047], ["La", 0.0931, 0.8886, 0.8784], ["O", 0.0416, 0.366, 0.8779], ["Hf", 0.203, 0.1495, 0.9365], ["La", 0.5431, 0.3455, 0.8137], ["O", 0.1463, 0.3256, 0.6326], ["O", 0.6559, 0.7006, 0.7984], ["N", 0.7439, 0.4668, 0.778], ["La", 0.2036, 0.5608, 0.7405], ["O", 0.55, 0.3821, 0.7116], ["O", 0.1535, 0.8521, 0.9662], ["O", 0.2995, 0.3958, 0.7361], ["O", 0.4522, 0.7273, 0.7602], ["La", 0.2668, 0.9849, 0.7973], ["O", 0.0285, 0.1918, 0.812], ["O", 0.2897, 0.0624, 0.9089], ["O", 0.0311, 0.8435, 0.6845], ["O", 0.3485, 0.0447, 0.6854], ["O", 0.5303, 0.4945, 0.9655], ["O", 0.4608, 0.9634, 0.9654], ["La", 0.7767, 0.41, 0.7272], ["O", 0.0287, 0.6149, 0.7216], ["O", 0.9362, 0.8938, 0.8464], ["O", 0.015, 0.5098, 0.6325], ["Hf", 0.8759, 0.3165, 0.6535], ["O", 0.8387, 0.6627, 0.6334], ["La", 0.8843, 0.9362, 0.7965], ["Hf", 0.8943, 0.6001, 0.8059], ["O", 0.0589, 0.0676, 0.7527], ["O", 0.6735, 0.3336, 0.9633], ["Hf", 0.5349, 0.8063, 0.8005], ["La", 0.5656, 0.5731, 0.7491], ["La", 0.4368, 0.5659, 0.9329], ["O", 0.3203, 0.1672, 0.632], ["O", 0.1781, 0.853, 0.6335], ["La", 0.3329, 0.1794, 0.727], ["O", 0.3407, 0.1007, 0.8491], ["O", 0.0243, 0.0222, 0.9649], ["O", 0.8367, 0.7124, 0.9661], ["O", 0.4554, 0.4237, 0.8522], ["Hf", 0.4064, 0.2632, 0.8823], ["La", 0.8104, 0.9143, 0.9386], ["La", 0.2897, 0.4437, 0.6679], ["O", 0.7536, 0.1376, 0.8899], ["Hf", 0.1725, 0.0209, 0.6603], ["O", 0.6447, 0.1854, 0.7515], ["La", 0.1327, 0.6769, 0.6698], ["La", 0.5956, 0.1271, 0.9321], ["N", 0.7238, 0.3437, 0.6328], ["O", 0.3125, 0.6452, 0.9638], ["O", 0.1802, 0.3228, 0.9632], ["O", 0.4939, 0.4853, 0.6368], ["O", 0.336, 0.694, 0.6962], ["O", 0.3313, 0.6683, 0.6356]]}, "definitions": "The barrier for holes is the channel's valence edge less the insulator's, and that for electrons is the insulator's conduction edge less the channel's. By our own rule, the glass's valence edge passes over one filled level for every 20 anions, which in oxides usually puts it 0.2 to 0.7 eV under the highest, and with nitrogen can put it further. Its conduction edge passes over up to as many empty levels that are spread over fewer than ten atoms.", "notes_on_the_results": {"caveats": ["Half or more of this design's stacks partly crystallised, so its mean barriers aren't those of a wholly amorphous insulator."]}, "run_times": ["r²SCAN and HSE06 on the channel's crystal (8 atoms): 8 s on 16 vCPUs (Intel Xeon).", "melt, quench and vibrations of the glass with PET-MAD, 6 runs (91 atoms): 1,690 to 2,629 s each on 4 vCPUs (AMD EPYC).", "r²SCAN relaxation of the glass in the DFT code, 6 runs (91 atoms): 607 to 926 s each on 16 vCPUs (AMD EPYC, Intel Xeon).", "levels of the glass in the DFT code, once with HSE06 and twice with dielectric-dependent PBE0, 6 runs (91 atoms): 350 to 591 s each on 16 vCPUs (AMD EPYC, Intel Xeon).", "melt and quench of the insulator on the channel with PET-MAD, 10 runs (268 atoms): 697 to 2,381 s each on 16 vCPUs (AMD EPYC, Intel Xeon).", "r²SCAN relaxation of the stack in the DFT code, 10 runs (364 atoms): 300 to 1,022 s each on 16 vCPUs (AMD EPYC)."]}